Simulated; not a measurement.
{"formula": "CoPd3", "space_group": "P4/mmm", "property": "magnetic ground state among collinear orders", "method": {"name": "r²SCAN", "program": "dft", "known_error": "On metals of V to Ni other than oxides and halides in our tests, it told rightly whether a magnet has a net moment or is an antiferromagnet in 82 of 96, made strong magnets' net moments 14% too large on average, and gave moments to 13 of 22 that have no magnetic order. Its competing phases and elements may have used one too. Put on one zero, their energies agreed within 0.13 meV per atom in nine of ten, but about one magnetic run in fifty ended in another state."}, "notes": ["The moments are spins alone, and a site's is that within a sphere whose radius is about 0.4 of its atom's shortest bond.", "A label such as Pd1 counts that element's sites, in the structure's order.", "Moments that are too large can reverse the polarisation's sign, as they do in iron.", "r²SCAN puts the magnetic metals Cr, Fe and Co too low in energy beside many of their compounds, so one that has been made can seem unstable, most of all where that element is among its competing phases.", "In our tests r²SCAN made most magnetic metals' net moments too large, a few by over half. A weak moment can be several times too large, and even a large one may not be real."], "caution": "Some of these results are doubtful; see the notes after them.", "values": {"magnetic_order": "ferromagnetic", "kind_of_order_is_decided_in_this_method": false, "net_moment_μB_per_formula_unit": 3.0, "magnetisation_T": 0.62, "site_moments_μB": {"Co": 2.28, "Pd1": 0.16, "Pd2": 0.35}, "spin_polarisation_at_fermi_level_percent": -66, "list_of_orders": [{"order": "spins opposed in none of the Co–Co pairs at 2.71 Å and all at 7.68 Å", "energy_meV_per_magnetic_atom": -2.0}, {"order": "parallel spins", "energy_meV_per_magnetic_atom": 0}, {"order": "spins opposed in none of the Co–Co pairs at 2.71 Å and half at 7.68 Å", "energy_meV_per_magnetic_atom": 0.8}, {"order": "spins opposed in 1/4 of the Co–Co pairs at 2.71 Å and none at 7.68 Å", "energy_meV_per_magnetic_atom": 73}, {"order": "spins opposed in all of the Co–Co pairs at 2.71 Å and none at 7.68 Å", "energy_meV_per_magnetic_atom": 121}]}, "measured": ["Measured on CoPd3 (alloy, Fm-3m): ordered moment 2 μB (for Co, neutron diffuse scattering).", "Measured on CoPd3 (phase not stated): ordered moment 1.92 μB (for Co, neutron diffraction).", "Measured on Pd3Co (phase not stated): ordered moment 2 μB (for Co, neutron diffraction).", "Measured on Pd3Co (phase not stated): saturation moment per atom 0.85 μB (extrapolated to 0 K and infinite field, magnetic induction).", "Measured on CoPd3 (alloy, Fm-3m): saturation moment per atom 0.85 μB (magnetic induction).", "Measured on CoPd3 (phase not stated): saturation moment per atom 0.84 μB."], "structure": {"cell": {"a": 2.708, "c": 7.674}, "sites": [["Co", "1a", 0, 0, 0], ["Pd", "1b", 0, 0, 0.5], ["Pd", "2h", 0.5, 0.5, 0.2317]], "relaxed_in": "r²SCAN", "starting_structure": "a calculated one from the Alexandria database"}, "ground_state": {"method": "r²SCAN", "program": "dft", "energy_above_hull_meV_per_atom": 4}, "notes_on_the_results": {"notes": ["By their coarse meshes of k-points, the list's energies can be several meV off.", "The polarisation is averaged over about 0.1 eV, and is negative since it favours the minority spin.", "The magnetic order is undecided, since the lowest states are too close to rank with confidence. One of them has opposed spins and no net moment, and the values are for another.", "No state is clearly lower than this one, of those found from 13 collinear starts. The list's distances and energies, per Co, are from rougher runs with fewer k-points, on the structure relaxed from parallel spins. With the two compared states relaxed and with the full k-points, the best other state lies 0.2 meV per Co lower. That is so slight that parallel spins are shown by convention. The list leaves out further states, from +74 up."]}}